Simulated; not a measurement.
{"formula": "Tl2PuSnTe4", "space_group": "P2/m", "property": "plasma frequency and Fermi velocity", "method": {"name": "r²SCAN+rVV10", "program": "The DFT code and BoltzTraP2 26.3.1", "known_error": "In our tests on 28 metals, its plasma frequencies missed the measured ones by 13% in the median and were mostly too high, most of all in the magnets Fe and FeSn, at 1.7 and 2.6 times the measured."}, "notes": ["BoltzTraP2 interpolated the bands from 2128 irreducible k-points. The sums over the Fermi surface are at 300 K, without spin–orbit coupling. The plasma frequency is Drude's, unscreened. All electrons are taken to have one mean free path λ, which isn't calculated. Correlations that make electrons heavier are left out.", "In reality an actinide's 5f bands are much changed by spin–orbit coupling and by correlation, which are left out, so these figures are only a rough guide wherever those bands reach the Fermi level.", "These are the figures of the magnetic order that is given, and can change much with that order.", "The remaining notes are on the crystal's structure and ground state.", "A partly filled 5f shell has several states in r²SCAN, and a calculation can end in one that is up to 0.1 eV per atom above the lowest, with another gap and another ranking of the magnetic orders. In our tests, r²SCAN's volumes for metals with moments on plutonium ran from 6% too small to 10% too large.", "The ground state's moments on plutonium are the spins alone, without the orbital moments that spin–orbit coupling brings. The real moments on plutonium, and their order, may be quite different, and in many such metals they vanish.", "DFT can miss strong correlation in the 5f bands of plutonium, so the real states at the Fermi level may be quite different.", "r²SCAN+rVV10 can give a metal moments that are too large, or that the real one lacks, and can choose the wrong order."], "values": {"plasma_frequency_eV": 1.57, "rms_fermi_velocity_1e5_m_per_s": 2.51, "resistivity_times_mean_free_path_1e-16_ohm_m2": 55.9, "lowest_plasma_frequency_eV": 0.47, "highest_plasma_frequency_eV": 2.16, "resistivity_times_mean_free_path_along_best_axis_1e-16_ohm_m2": 28.2, "resistivity_times_mean_free_path_along_worst_axis_1e-16_ohm_m2": 605}, "structure": {"cell": {"a": 7.889, "b": 4.35, "c": 8.33, "beta": 107.42}, "sites": [["Tl", "1a", 0, 0, 0], ["Tl", "1e", 0.5, 0.5, 0], ["Pu", "1f", 0, 0.5, 0.5], ["Sn", "1g", 0.5, 0, 0.5], ["Te", "2m", 0.2383, 0, 0.7213], ["Te", "2n", 0.2566, 0.5, 0.2782]], "relaxed_in": "r²SCAN+rVV10", "starting_structure": "a calculated one from the Alexandria database"}, "ground_state": {"method": "r²SCAN+rVV10", "program": "dft", "energy_above_hull_meV_per_atom": 30, "magnetic_order": "antiferromagnetic"}, "notes_on_the_results": {"notes": ["The plasma frequency is 2.16 eV along b, 1.58 along [101] and 0.47 at 3° from [10−1], with a root mean square of 1.57. On their own k-mesh, these sums have 0.51 states per eV and atom at the Fermi level.", "The resistivity times λ is 28.2 × 10⁻¹⁶ Ω m² along b, 60.4 along [101] and 605 at 3° from [10−1], with a harmonic mean of 55.9."]}, "run_times": {"this_property": ["r²SCAN+rVV10 single point with band energies, 13 runs (16 atoms, 168 k-points, spin-polarised): from 9.8 min (bands at 320 k-points) to 20 min (bands at 532 k-points) on 32 vCPUs (Intel Xeon), summing to 3.1 h.", "BoltzTraP2, band interpolation and Boltzmann transport, 5 runs (16 atoms): from 3 s (14 bands, 46 irreducible k-points) to 19 s (16 bands, 2,128 irreducible k-points) on 4 vCPUs, summing to 36 s.", "Together these used 100 vCPU-hours."]}}